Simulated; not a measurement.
{"step": "Rh(EtCp)(cod)* → Rh(cyclo[CH2CH2CHCHCH2CHCHCH])(EtCp)* + H*", "abbreviations": {"EtCp": "ethylcyclopentadienyl, C7H9", "cod": "1,5-cyclooctadiene, C8H12"}, "face": "Rh(111)", "about": "Part of a network of reactions for the thermal atomic layer deposition of Rh on itself. The slab was cut from the crystal at rev-vdW-DF2's lattice (a = 3.811 Å), and is 6.6 Å thick, with its lowest 50% of atoms held. In rev-vdW-DF2's tests of this slab with Cl, CO and an adatom, a finer k-mesh than the energies' moved an energy of adsorption by up to 0.01 eV (0.6%), a wider cell (where the site was the same) by 0.04 eV (2.1%), and more held layers by 0.06 eV (3.0%), where the percentages are of those energies' mean size. The clean slab has no moment in rev-vdW-DF2, but r²SCAN+rVV10 has a magnetic state that is 3 meV an atom lower, which isn't used.", "method": "Plane-wave PAW DFT in our DFT code. rev-vdW-DF2 made the structures and vibrations, from starts that learned potentials proposed, and r²SCAN+rVV10, optB88-vdW and RPBE are single points on those structures. optB88-vdW is close kin to rev-vdW-DF2, so their agreement shows little, and RPBE has no dispersion, so it binds large fragments too weakly. A star marks what is adsorbed. Each fragment is alone in its cell on a clean face, where a film that grows is crowded and rough. Energies are electronic, with no zero-point energy unless they say so. The slab is Rh100, with its lowest 50 atoms held, in a cell of 1.57 nm² by 27.5 Å, with a dipole correction. Its k-mesh is 2×2 shifted for structures and 3×3 for energies, which are extrapolated from a Gaussian smearing of 0.2 eV. Each energy had a search for lower electronic states. rev-vdW-DF2's also tested for a magnet, and the other methods have spin only where it found one. Wavenumbers are with the slab held still, so by the reduced mass the stretch of a bond to one of its atoms is too low, by up to about half where that atom is much the lighter. Reactants and products are each at their lowest found, and apart, from runs that aren't among those timed here. For a metal complex that any cycle doses, a whole silane, H2, O2, O3 and N2O, that is only among the forms in which it lands from the gas. Free molecules and solids were relaxed in rev-vdW-DF2 too, in cells and meshes of their own, and each method has one cutoff for them and the slab. Atoms count as bonded within 1.22 times the sum of their covalent radii plus 0.1 Å, and hollows of different stacking aren't told apart.", "search": "The learned potential PET-MAD began 18 scans and 40 guesses with the bonds half made, and refined the lowest, which it also tried at 24 other places. Another learned potential climbed from 32 copies of the lowest tops. DFT tried 5 of the lowest paths, and a lower one may exist. Moves between sites and conformers are taken to be faster than the step. One calculator jumped between all these structures, which is the likely cause of any warning on its trajectory's energy.", "known_errors": ["Against 15 barriers of small molecules on Ru, Rh, Ir and NiAl, derived from measurements (three are those of functionals that match molecular beams, one of them RPBE), the mean absolute error was 0.41 eV (46% of the mean size) in rev-vdW-DF2, 0.50 (55%) in r²SCAN+rVV10, 0.35 (39%) in optB88-vdW and 0.16 (18%) in RPBE. On average rev-vdW-DF2 put the 7 from the gas 0.56 eV (77%) too low, the 5 splittings on the surface 0.29 eV (31%) too low and the 3 recombinations 0.28 eV (22%) too high. In rev-vdW-DF2, 29 differences between them of over 0.2 eV (0.87 on average) were 58% off, and 86% had the right sign. So rev-vdW-DF2 missed our pass mark (0.2 eV and 25%, with differences under 50% off and 85% right in sign). RPBE met it. Trends between faces are barely tested. No measured case had a halogen, a precursor or a large ligand, or was on Mo or a silicide.", "In all 26 whole reactions that were checked against tabulated enthalpies (of metal halides, carbonyls and RuO₄), all four methods put the way from the gaseous precursor to the film too far uphill, by a mean 1.6 to 1.9 eV a molecule (47% to 57% of the mean size). Their spread doesn't show this error, and how it's shared among the steps is unknown.", "A random 162 steps were searched again on PET-MAD alone, about three times as hard and from another seed. In rev-vdW-DF2 its top was over 0.1 eV lower (about 14% of a typical barrier) in 24, and that much higher in 11. Only 10 of the lower ones were converged saddles that lead to the products, and those were at most 0.5 eV lower.", "As a test of the program alone, VASP made r²SCAN+rVV10 single points on the same structures for 1099 steps of smaller fragments without spin. Its barriers differed from our DFT code's by a mean 0.004 eV (0.6% of their mean size), and by at most 0.03."], "outcome": "The top is a saddle that was converged on DFT's forces, with a negative curvature along its mode. DFT relaxations from its two sides gave the structures before and after it. Those could stop at 0.05 eV/Å, so either may be a shelf and no true minimum.", "top_above_the_reactants_eV": {"rev-vdW-DF2": 0.65, "r²SCAN+rVV10": 0.65, "optB88-vdW": 0.65, "RPBE": 0.82, "range": "0.17 eV, 25% of their mean size (0.00 eV without RPBE)"}, "top_above_the_free_molecule_eV": {"rev-vdW-DF2": -0.91, "r²SCAN+rVV10": -1.31, "optB88-vdW": -0.97, "RPBE": 1.19, "range": "2.50 eV, 228% of their mean size (0.40 eV without RPBE)", "signs": "differ, but only by RPBE's"}, "reaction_energy_eV": {"rev-vdW-DF2": -1.77, "r²SCAN+rVV10": -2.12, "optB88-vdW": -1.59, "RPBE": -0.25, "range": "1.87 eV, 131% of their mean size (0.53 eV without RPBE)", "signs": "agree"}, "rates": {"about": "By transition-state theory, at kT/h over the highest in free energy of the top and the two sides, with no tunnelling, diffusion or count of equivalent paths. Where two fragments meet, a constant is per site, and is to be multiplied by both coverages. The adsorbate's atoms vibrate harmonically on a rigid slab, with imaginary modes and those under 50 cm⁻¹ raised to that, which understates the entropy of what is loosely bound.", "°C": [200, 300, 400], "forward": {"rev-vdW-DF2_zero_point_change_to_the_top_eV": -0.15, "rev-vdW-DF2_prefactor_over_the_top_at_300_°C_per_s": "3.1e+12", "log10_rate_constant_per_s": {"rev-vdW-DF2": [7.1, 8.1, 8.8], "r²SCAN+rVV10": [7.1, 8.1, 8.8], "optB88-vdW": [7.0, 8.0, 8.7], "RPBE": [5.3, 6.6, 7.5], "range": [1.8, 1.5, 1.3], "range_without_RPBE": [0.1, 0.1, 0.1]}}, "backward": {"rev-vdW-DF2_zero_point_change_to_the_top_eV": 0.11, "rev-vdW-DF2_prefactor_over_the_top_at_300_°C_per_s": "1.9e+14", "log10_rate_constant_per_s": {"rev-vdW-DF2": [-12.7, -7.9, -4.6], "r²SCAN+rVV10": [-16.5, -11.1, -7.3], "optB88-vdW": [-10.9, -6.4, -3.3], "RPBE": [1.6, 3.9, 5.5], "range": [18.1, 15.0, 12.8], "range_without_RPBE": [5.6, 4.7, 4.0]}}, "from_the_gas": {"about": "Of an ideal gas that is trapped at every collision, and then either leaves or takes this step, on 15 sites a nm².", "collisions_per_site_and_s_at_10_Pa": [4600.0, 4200.0, 3900.0], "log10_chance_per_collision": {"rev-vdW-DF2": [0.0, 0.0, 0.0], "r²SCAN+rVV10": [0.0, 0.0, 0.0], "optB88-vdW": [0.0, 0.0, 0.0], "RPBE": [-16.5, -14.5, -13.0], "range": [16.5, 14.5, 13.0], "range_without_RPBE": [0.0, 0.0, 0.0]}}}, "in_rev-vdW-DF2": {"apart": {"Rh(EtCp)(cod)*": "C to 1 Rh (×2)", "Rh(cyclo[CH2CH2CHCHCH2CHCHCH])(EtCp)*": "Rh to 3 Rh; C to 1 Rh (×7)", "H*": "H to 3 Rh"}, "along_the_path": {"before": {"eV_against_the_top_on_the_structures_mesh": -0.45, "parting_C35–H36_Å": 1.12, "bonded": "no bond to the slab"}, "top": {"eV_against_the_top_on_the_structures_mesh": 0.0, "parting_C35–H36_Å": 1.57, "bonded": "C to 1 Rh (×2); H to 1 Rh (×2)"}, "after": {"eV_against_the_top_on_the_structures_mesh": -0.63, "parting_C35–H36_Å": 2.69, "bonded": "C to 1 Rh (×2); H to 1 Rh; H to 3 Rh"}}, "at_the_top": {"bonds_to_the_slab_Å": {"C18–Rh(s)": [2.43], "H19–Rh(s)": [1.93], "C35–Rh(s)": [2.29], "H36–Rh(s)": [1.62]}, "own_bonds_Å": {"C2–C6": 1.52, "Rh1–C9": 2.27, "C6–C9": 1.5, "Rh1–C10": 2.28, "C9–C10": 1.45, "Rh1–C12": 2.28, "C10–C12": 1.42, "Rh1–C14": 2.19, "C12–C14": 1.43, "Rh1–C16": 2.24, "C9–C16": 1.43, "C14–C16": 1.44, "Rh1–C18": 2.15, "C18–H19": 1.14, "Rh1–C20": 2.12, "C18–C20": 1.44, "C20–C22": 1.52, "C22–C25": 1.54, "Rh1–C28": 2.13, "C25–C28": 1.52, "Rh1–C30": 2.16, "C28–C30": 1.42, "C30–C32": 1.52, "C18–C35": 1.49, "C32–C35": 1.54}, "bader_charge_e": 0.18, "bader_charges_e": {"Rh1": 0.51, "C2": 0.03, "C6": 0.05, "C9": -0.07, "C10": -0.1, "C12": -0.08, "C14": -0.1, "C16": -0.09, "C18": -0.18, "C20": -0.09, "C22": 0.04, "C25": 0.06, "C28": -0.07, "C30": -0.09, "C32": 0.06, "C35": -0.07}, "work_function_eV": {"clean": 5.42, "with_it": 4.17}, "d_band_centre_of_the_bonded_atoms_when_clean_eV": -1.77, "largest_move_of_a_slab_atom_Å": 0.13, "wavenumbers_cm-1": "867i 27 30 40 55 59 75 91 114 126 143 162 192 223 236 248 263 291 304 316 350 355 361 384 405 416 466 489 564 573 576 601 623 665 691 756 765 773 791 803 804 818 849 854 861 883 884 890 902 937 960 971 977 996 1006 1035 1038 1044 1053 1057 1067 1078 1110 1142 1162 1183 1195 1215 1218 1233 1255 1276 1285 1296 1304 1321 1334 1342 1352 1360 1378 1381 1389 1421 1426 1435 1442 1447 1457 1461 1862 2461 2734 2895 2906 2918 2930 2932 2944 2954 2957 2971 2991 2994 3000 3014 3041 3081 3127 3150 3155", "structure_Å": "Rh1 0.00 0.00 4.37; C2 -0.57 3.93 3.84; H3 0.46 3.54 3.89; H4 -0.82 4.37 4.82; H5 -0.58 4.74 3.09; C6 -1.56 2.84 3.45; H7 -2.59 3.26 3.41; H8 -1.36 2.51 2.41; C9 -1.58 1.64 4.34; C10 -2.22 0.38 4.03; H11 -2.72 0.16 3.08; C12 -2.09 -0.50 5.13; H13 -2.49 -1.51 5.19; C14 -1.31 0.17 6.12; H15 -1.03 -0.23 7.10; C16 -1.03 1.51 5.66; H17 -0.50 2.28 6.21; C18 0.65 -0.41 2.37; H19 -0.38 -0.22 1.91; C20 1.36 0.72 2.91; H21 1.00 1.70 2.56; C22 2.83 0.67 3.31; H23 3.30 1.64 3.05; H24 3.37 -0.08 2.71; C25 2.98 0.40 4.82; H26 3.95 -0.08 5.04; H27 2.99 1.37 5.35; C28 1.83 -0.41 5.38; H29 1.67 -0.28 6.45; C30 1.36 -1.63 4.81; H31 0.83 -2.32 5.48; C32 1.96 -2.25 3.56; H33 1.94 -3.35 3.63; H34 3.01 -1.96 3.45; C35 1.10 -1.83 2.35; H36 2.35 -2.10 1.44; H37 0.23 -2.50 2.29; Rh(s) 0.07 0.05 0.05; Rh(s) 1.42 -2.29 0.13"}}, "notes": ["Rh(EtCp)(cod)* is taken as it lands from the gas, with no full bond from its Rh to the slab. A form with one may be much lower, and may be the one in which it lands on another face.", "Whatever has over nine atoms other than H is in a wider cell than the rest. Each energy is taken against its own cell's clean slab.", "In RPBE the reactant lies above the free molecule at this structure, so that method's rates here mean little."], "doubts": ["Some of these results are doubtful; see the notes after them."], "notes_on_the_results": {"doubts": ["Rh(cyclo[CH2CH2CHCHCH2CHCHCH])(EtCp)* has a ring that lies on the slab, and holds its Rh by only one carbon, so it's well on the way to splitting."]}, "run_times": ["a search for a fragment's poses with the learned potential PET-MAD (137 atoms): 1,999 s on 16 vCPUs (Intel Xeon).", "a search for a step's saddles with the learned potential PET-MAD (137 atoms): 2,618 s on 16 vCPUs (AMD EPYC).", "rev-vdW-DF2 search for a saddle and its ends in our DFT code, with the learned potential PET-MAD choosing the steps, 2 runs (137 atoms): 1,679 to 5,125 s each on 16 vCPUs (AMD EPYC, Intel Xeon).", "rev-vdW-DF2 relaxation of a slab in our DFT code (100 atoms): 59 s on 16 vCPUs (AMD EPYC).", "rev-vdW-DF2 single point on a slab in our DFT code, with a search for lower electronic states, 3 runs (100 to 137 atoms): 39 to 1,044 s each on 16 vCPUs (AMD EPYC).", "r²SCAN+rVV10 single point on a slab in our DFT code, with a search for lower electronic states, 2 runs (100 to 137 atoms): 298 to 685 s each on 16 vCPUs (AMD EPYC, Intel Xeon).", "optB88-vdW single point on a slab in our DFT code, with a search for lower electronic states, 2 runs (100 to 137 atoms): 86 to 397 s each on 16 vCPUs (AMD EPYC, Intel Xeon).", "RPBE single point on a slab in our DFT code, with a search for lower electronic states, 2 runs (100 to 137 atoms): 68 to 136 s each on 16 vCPUs (AMD EPYC).", "searches for saddles and their ends with a learned potential, and not DFT (137 atoms): 22 s on one shared H100.", "rev-vdW-DF2 force constants of an adsorbate by finite differences in our DFT code, 7 runs (137 atoms): 1,084 to 3,779 s each on 16 vCPUs (AMD EPYC, Intel Xeon)."]}